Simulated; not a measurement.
{"formula": "LaGaBi2", "space_group": "P4/mmm", "property": "optical response and colour of a metal", "method": {"name": "r²SCAN+rVV10", "program": "dft", "known_error": "In our tests on 21 metals, its reflectance near 633 nm missed the measured one by 4 percentage points in the median, but by 19 to 28 in copper, TiN and AuAl₂, and in an earlier test by 38 in VN."}, "notes": ["The spectrum is that of independent particles, without local fields or spin–orbit coupling. The free electrons' damping isn't calculated, but taken as 0.1 eV. The transitions between bands are smeared by 0.1 eV, and their lifetimes, which would smooth peaks and dips, are left out.", "A reflectance is a flat surface's at normal incidence, and the colour is that of its mirror reflection in daylight. They and ε are means over polarisations. The film is free-standing and has that mean ε, and the sunlight is AM1.5G. The sphere is far smaller than the wavelength, and a value for a range is a mean over photon energy.", "r²SCAN+rVV10 misplaces the f levels of La, so the transitions from or to them are unreliable.", "The lowest plasmon is taken as the first energy at which ε₁ rises through zero with an ε₂ under 2, or under 5 if that zero is sharp. The strongest peak of energy loss can lie far higher. Over 8 eV ε₁ often grazes zero, so the plasmon can be many eV wide, and another zero could have counted. Its energy hasn't been tested against measurement."], "caution": "The crystal's structure or ground state is in some doubt; see the notes after the results.", "values": {"unscreened_plasma_energy_of_free_electrons_eV": 6.48, "least_unscreened_plasma_energy_over_polarisations_eV": 4.44, "polarisation_of_plasmon_and_onset": "across c", "lowest_plasmon_eV": 13.09, "interband_onset_eV": null, "reflectance_percent": {"450 nm": 61, "550 nm": 66, "633 nm": 69, "650 nm": 69}, "permittivity_at_633_nm": {"ε1": -12, "ε2": 20}, "interband_ε2": {"0.5 eV": 101, "0.75 eV": 68, "1 eV": 35, "1.25 eV": 26, "1.5 eV": 22, "2 eV": 19, "3 eV": 14, "5 eV": 6.6}, "plasmonic_quality_−ε1/ε2_at_633_nm": 0.61, "colour_CIELAB": {"L*": 85, "a*": 1, "b*": 4, "C*": 4}, "sunlight_absorbed_by_an_opaque_piece_percent": 27, "daylight_through_a_10_nm_film_percent": 23, "width_of_hyperbolic_range_eV": 0.0, "absorption_of_a_small_sphere_in_water_um2_per_um3": {"400 to 700 nm": 15, "700 to 1350 nm": 3.2}, "mean_interband_ε2_from_800_to_2500_nm": 46}, "structure": {"cell": {"a": 4.854, "c": 4.767}, "sites": [["La", "1a", 0, 0, 0], ["Ga", "1c", 0.5, 0.5, 0], ["Bi", "2e", 0, 0.5, 0.5]], "relaxed_in": "r²SCAN+rVV10", "starting_structure": "a calculated one from the Alexandria database"}, "ground_state": {"method": "r²SCAN+rVV10", "program": "dft", "energy_above_hull_meV_per_atom": 125, "magnetic_order": "none"}, "notes_on_the_results": {"notes": ["The free electrons' plasma energy is 6.48 eV (7.3 across c and 4.4 along c). The plasmon is given for light polarised across c, where the crystal conducts best. With the transitions between bands, the lowest plasmon lies at 13.09 eV, where that polarisation's ε₁ rises through zero and ε₂, with the free electrons' part, is 0.64.", "For light polarised across c, the ε₂ of the transitions between bands is already over 1 at 0.3 eV, the lowest energy that is looked at, so no onset is given. A clear window, in which it stays under 1 just above the plasmon, is looked for only where the plasmon lies under 5 eV.", "At 633 nm, depending on the polarisation, it reflects 72% across c and 63% along c, a contrast of 9 points.", "The absorption of a small sphere of it in water has no strong, clear peak between 0.5 and 5 eV, but rises to 82 μm² per μm³ by 5 eV. The sphere's plasmon needs ε₁ near −3.5 and a small ε₂.", "The remaining notes are on the crystal's structure and ground state.", "The crystal lies 125 meV per atom above another structure of this formula, a measured one (COD 4313218) in space group P6/mmm."]}, "run_times": {"this_property": ["r²SCAN+rVV10 single point with independent-particle optics (4 atoms, 588 k-points, 294-point k-mesh for the optics, 73 bands, k·p interpolation between the k-points): 27 s on 4 vCPUs (AMD EPYC)."]}}